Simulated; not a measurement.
{"formula": "Mg2Pt5ZnSi2", "space_group": "P4/mbm", "property": "electric field gradients and quadrupole couplings", "method": {"name": "r²SCAN", "program": "dft", "known_error": "These runs use's own PAW data, which differ from the ground state's."}, "notes": ["The gradients are for atoms at rest. Vzz is the tensor's principal value of largest size. A coupling is the size of eQVzz/h, for the isotope's tabulated quadrupole moment Q (Stone, IAEA, INDC(NDS)-0833, 2021). A site's number counts its element's sites in the structure's order.", "Spin–orbit coupling is left out, which can move the gradients at and beside Pt. In our tests it moved some heavy elements' by next to nothing, and Bi's in Bi₂Se₃ by over half."], "caution": "Some of these results are doubtful; see the notes after them.", "structure": {"cell": {"a": 9.295, "c": 3.562}, "sites": [["Mg", "4g", 0.1705, 0.6705, 0], ["Pt", "2c", 0, 0.5, 0.5], ["Pt", "8j", 0.0744, 0.2028, 0.5], ["Zn", "2a", 0, 0, 0], ["Si", "4g", 0.3697, 0.8697, 0]], "relaxed_in": "r²SCAN", "starting_structure": "a calculated one from the Alexandria database"}, "values": {"sites": {"Mg": {"Vzz_1e21_V_per_m2": 0.92, "asymmetry": 0.97, "isotope": "25Mg", "quadrupole_coupling_size_MHz": 4.45, "highest_NQR_line_MHz": 1.18}, "Pt1": {"Vzz_1e21_V_per_m2": 6.13, "asymmetry": 0.56, "Vzz_axis": "along c"}, "Pt2": {"Vzz_1e21_V_per_m2": 10.8, "asymmetry": 0.28, "Vzz_axis": "along c"}, "Zn": {"Vzz_1e21_V_per_m2": -2.19, "asymmetry": 0.0, "isotope": "67Zn", "quadrupole_coupling_size_MHz": 6.46, "highest_NQR_line_MHz": 1.94}, "Si": {"Vzz_1e21_V_per_m2": -2.18, "asymmetry": 0.23}}}, "ground_state": {"method": "r²SCAN", "program": "dft", "energy_above_hull_meV_per_atom": 99, "magnetic_order": "none"}, "notes_on_the_results": {"notes": ["At Pt1, a coarser mesh of k-points changes the gradient by 7%.", "By Löwdin's projections in the DFT code, Pt1's d orbitals hold 9.12 electrons, and dxy + dx²−y² − (dxz + dyz)/2 − dz² is +0.09, with z along the axis of Vzz; Pt2's d orbitals hold 9.15 electrons, and dxy + dx²−y² − (dxz + dyz)/2 − dz² is +0.03, with z along the axis of Vzz. These counts move charge from anions to cations, so they compare only between sites with like neighbours, and to about 0.03 electron. A positive imbalance makes Vzz more positive, but uneven p orbitals, which aren't counted, often outweigh it.", "The gradient at Pt1 and Pt2 is what is left of large parts that cancel.", "At Mg, Zn and Si, a coarser mesh of k-points may change the gradient by up to a quarter, or by 0.04 × 10²¹ V/m² where it is small.", "We haven't compared a gradient at Pt1 and Pt2 with measurement, so the known error doesn't cover it.", "Where the asymmetry is near 1, Vzz's sign and axis say little."]}, "run_times": {"this_property": ["r²SCAN single point with electric field gradients (20 atoms, 600 k-points): 70 s on 4 vCPUs (Intel Xeon).", "r²SCAN single point with electric field gradients on a coarser k-mesh as a check (20 atoms, 288 k-points): 1.8 min on 4 vCPUs (Intel Xeon).", "r²SCAN single point (20 atoms, 288 k-points): 28 s on 16 vCPUs (Intel Xeon).", "Together these used 19 vCPU-minutes."]}}